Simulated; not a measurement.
{"material": "Ta(110) on RuO₂(110) (rutile structure)", "family": "metal films on ceramics with which they would react", "design": {"metal": "Ta(110)", "substrate": "RuO2(110)"}, "interface": "Ta(110) on RuO₂(110) (rutile structure)", "metal_structure": "bcc", "model": "A clean film on a clean face, at 0 K. It is strained to a common cell with at least six of its atoms to a layer, and never to a smaller one or a multiple of that, even where the two lattices match, so it usually meets the face at many different sites. The work of adhesion is the work to part them, or twice the metal's surface energy if that is less. The contact angle follows from it by the Young–Dupré equation.", "method": "r²SCAN+rVV10 with PAW at 450 eV, in the DFT code. The learned potential PET-MAD searched for the face's reconstruction and the film's placing, and DFT relaxed the lowest that it found, with the ceramic's lower half held and the film's outer layers rigid. There is no dipole correction. Each material's crystal and surface energy, and an insulator's band edges, were calculated once beforehand, and aren't among this design's timed runs.", "check_against_measurements": {"summary": "This method failed its check. On 45 pairs that would react, changes in the work of adhesion were 1.3 J/m² from those of liquid drops, mostly read at second hand, where 0.45 was allowed and predicting none gives 0.94. Under half of the large changes had the right sign. The drops' works were divided by 0.78, for temperature. A real drop lies on the products of its reaction, while this film lies on the unreacted crystal. The angle was not scored, and the height and any barrier are unchecked.", "properties": {}}, "caution": "Some of these results are doubtful; see the notes after them.", "work_of_adhesion_J_per_m2": 4.85, "work_to_part_J_per_m2": 4.85, "work_to_part_before_sides_relax_J_per_m2": 7.16, "work_to_part_by_PET_MAD_J_per_m2": 4.24, "given_back_as_sides_relax_J_per_m2": {"film": 0.45, "ceramic": 1.86}, "contact_angle_degrees": 46, "metal_surface_energy_J_per_m2": 2.86, "ceramic_surface_energy_mean_of_both_faces_J_per_m2": 1.71, "first_layer_above_highest_ceramic_atom_angstrom": 0.82, "first_layer_to_nearest_ceramic_atom": {"Ta–O": {"least_angstrom": 1.95, "mean_angstrom": 2.08, "film_atoms": 8, "film_atoms_near_the_least": 8, "near_means_within_angstrom": 0.35}, "Ta–Ru": {"least_angstrom": 2.52, "mean_angstrom": 2.78, "film_atoms": 8, "film_atoms_near_the_least": 6, "near_means_within_angstrom": 0.35}}, "in_the_top_angstrom_of_a_cell_of_the_bare_face": "1 O", "area_angstrom2": 58.8, "film_principal_strains": [-0.001, -0.0415], "angle_as_laid_between_film_shortest_in_plane_bond_and_face_shortest_repeat_degrees": 34.2, "k_mesh": [4, 3, 1], "crystals": ["RuO₂ is indexed in P42/mnm, with a = 4.467 Å, c = 3.104 Å, as DFT relaxed it. It started from the Crystallography Open Database's entry 9007541, which PET-MAD relaxed first."], "structure_relaxed_by_PET_MAD": {"cell_angstrom": [[-6.317, 0.0, 0.0], [0.0, -9.311, 0.0], [0.0, 0.0, 28.177]], "elements": ["O", "O", "O", "Ru", "Ru", "Ru", "Ru", "Ru", "Ru", "O", "O", "O", "O", "O", "O", "O", "O", "O", "O", "O", "O", "Ru", "Ru", "Ru", "Ru", "Ru", "Ru", "O", "O", "O", "O", "O", "O", "O", "O", "O", "O", "O", "O", "Ru", "Ru", "Ru", "Ru", "Ru", "Ru", "O", "O", "O", "O", "O", "O", "O", "O", "O", "Ta", "Ta", "Ta", "Ta", "Ta", "Ta", "Ta", "Ta", "Ta", "Ta", "Ta", "Ta", "Ta", "Ta", "Ta", "Ta", "Ta", "Ta", "Ta", "Ta", "Ta", "Ta", "Ta", "Ta", "Ta", "Ta", "Ta", "Ta", "Ta", "Ta", "Ta", "Ta"], "positions_angstrom": [[-3.16, -6.209, 5.5], [-3.16, -3.105, 5.5], [-3.16, -0.001, 5.5], [-0.001, -6.209, 6.749], [-0.001, -3.105, 6.749], [-0.001, -0.002, 6.749], [-3.16, -4.657, 6.582], [-3.16, -1.553, 6.582], [-3.16, -7.761, 6.582], [-5.114, -4.657, 6.62], [-5.114, -1.553, 6.62], [-5.114, -7.761, 6.62], [-1.205, -4.658, 6.62], [-1.205, -1.554, 6.62], [-1.205, -7.761, 6.62], [-3.159, -6.208, 7.896], [-3.159, -3.104, 7.896], [-3.159, -0.001, 7.896], [-0.0, -6.208, 8.608], [-0.0, -3.104, 8.608], [-0.0, -0.0, 8.608], [-3.159, -6.208, 9.824], [-3.159, -3.104, 9.824], [-3.159, 0.0, 9.824], [0.0, -4.656, 9.824], [0.0, -1.552, 9.824], [0.0, -7.76, 9.824], [-1.929, -4.656, 9.824], [-1.929, -1.552, 9.824], [-1.929, -7.76, 9.824], [-4.388, -4.656, 9.824], [-4.388, -1.552, 9.824], [-4.388, -7.76, 9.824], [0.037, -6.173, 11.066], [-0.039, -3.115, 11.072], [0.038, -0.026, 11.053], [-3.27, -6.256, 11.764], [-3.216, -3.077, 11.788], [-3.187, 0.007, 11.75], [-0.136, -6.25, 13.102], [-0.214, -3.046, 13.09], [0.063, 0.071, 13.151], [-3.334, -4.67, 12.955], [-3.274, -1.406, 13.004], [-3.062, -7.832, 12.962], [-5.3, -4.622, 13.259], [-5.211, -1.594, 13.14], [-5.035, -7.683, 13.282], [-1.393, -4.683, 13.165], [-1.346, -1.415, 13.324], [-1.171, -7.802, 12.666], [-3.338, -6.233, 14.356], [-3.385, -3.071, 14.217], [-2.108, 0.784, 14.664], [-6.503, -4.583, 15.15], [-5.04, -2.138, 15.237], [-6.762, -9.239, 15.643], [-5.094, -7.057, 15.337], [-3.485, -4.584, 15.617], [-8.151, -2.256, 15.361], [-3.517, -9.277, 15.772], [-8.136, -6.8, 15.691], [-8.147, -4.598, 17.849], [-6.608, -2.28, 17.854], [-8.199, -9.276, 18.005], [-6.585, -6.944, 17.963], [-5.08, -4.596, 17.882], [-3.472, -2.309, 17.869], [-5.08, -9.288, 18.01], [-3.492, -6.926, 17.935], [-6.625, -4.617, 20.347], [-5.045, -2.289, 20.347], [-6.625, -9.272, 20.347], [-5.045, -6.944, 20.347], [-3.466, -4.617, 20.347], [-8.204, -2.289, 20.347], [-3.466, -9.272, 20.347], [-8.204, -6.944, 20.347], [-8.204, -4.617, 22.677], [-6.625, -2.289, 22.677], [-8.204, -9.272, 22.677], [-6.625, -6.944, 22.677], [-5.045, -4.617, 22.677], [-3.466, -2.289, 22.677], [-5.045, -9.272, 22.677], [-3.466, -6.944, 22.677]]}, "structure_relaxed_by_DFT": {"cell_angstrom": [[-6.317, 0.0, 0.0], [0.0, -9.311, 0.0], [0.0, 0.0, 28.177]], "elements": ["O", "O", "O", "Ru", "Ru", "Ru", "Ru", "Ru", "Ru", "O", "O", "O", "O", "O", "O", "O", "O", "O", "O", "O", "O", "Ru", "Ru", "Ru", "Ru", "Ru", "Ru", "O", "O", "O", "O", "O", "O", "O", "O", "O", "O", "O", "O", "Ru", "Ru", "Ru", "Ru", "Ru", "Ru", "O", "O", "O", "O", "O", "O", "O", "O", "O", "Ta", "Ta", "Ta", "Ta", "Ta", "Ta", "Ta", "Ta", "Ta", "Ta", "Ta", "Ta", "Ta", "Ta", "Ta", "Ta", "Ta", "Ta", "Ta", "Ta", "Ta", "Ta", "Ta", "Ta", "Ta", "Ta", "Ta", "Ta", "Ta", "Ta", "Ta", "Ta"], "positions_angstrom": [[-3.16, -6.209, 5.5], [-3.16, -3.105, 5.5], [-3.16, -0.001, 5.5], [-0.001, -6.209, 6.749], [-0.001, -3.105, 6.749], [-0.001, -0.002, 6.749], [-3.16, -4.657, 6.582], [-3.16, -1.553, 6.582], [-3.16, -7.761, 6.582], [-5.114, -4.657, 6.62], [-5.114, -1.553, 6.62], [-5.114, -7.761, 6.62], [-1.205, -4.658, 6.62], [-1.205, -1.554, 6.62], [-1.205, -7.761, 6.62], [-3.159, -6.208, 7.896], [-3.159, -3.104, 7.896], [-3.159, -0.001, 7.896], [-0.0, -6.208, 8.608], [-0.0, -3.104, 8.608], [-0.0, -0.0, 8.608], [-3.159, -6.208, 9.824], [-3.159, -3.104, 9.824], [-3.159, 0.0, 9.824], [0.0, -4.656, 9.824], [0.0, -1.552, 9.824], [0.0, -7.76, 9.824], [-1.929, -4.656, 9.824], [-1.929, -1.552, 9.824], [-1.929, -7.76, 9.824], [-4.388, -4.656, 9.824], [-4.388, -1.552, 9.824], [-4.388, -7.76, 9.824], [0.048, -6.181, 11.053], [-0.051, -3.111, 11.057], [0.048, -0.034, 11.032], [-3.26, -6.227, 11.743], [-3.23, -3.09, 11.748], [-3.202, 0.032, 11.735], [-0.124, -6.279, 13.124], [-0.226, -3.031, 13.094], [0.076, 0.132, 13.176], [-3.353, -4.654, 12.931], [-3.306, -1.375, 12.997], [-3.04, -7.808, 12.927], [-5.325, -4.63, 13.238], [-5.251, -1.556, 13.132], [-4.986, -7.652, 13.291], [-1.395, -4.685, 13.231], [-1.36, -1.386, 13.299], [-1.164, -7.803, 12.552], [-3.357, -6.184, 14.382], [-3.408, -3.044, 14.2], [-2.109, 0.842, 14.623], [-6.555, -4.566, 15.122], [-5.083, -2.062, 15.161], [-6.766, -9.178, 15.637], [-5.067, -7.02, 15.333], [-3.483, -4.526, 15.585], [-8.123, -2.197, 15.311], [-3.515, -9.234, 15.738], [-8.132, -6.772, 15.69], [-8.156, -4.559, 17.846], [-6.614, -2.257, 17.832], [-8.206, -9.226, 17.972], [-6.586, -6.896, 17.954], [-5.067, -4.559, 17.842], [-3.455, -2.271, 17.844], [-5.065, -9.246, 17.955], [-3.48, -6.868, 17.92], [-6.614, -4.58, 20.272], [-5.035, -2.252, 20.272], [-6.614, -9.235, 20.272], [-5.035, -6.908, 20.272], [-3.456, -4.58, 20.272], [-8.194, -2.252, 20.272], [-3.456, -9.235, 20.272], [-8.194, -6.908, 20.272], [-8.194, -4.58, 22.602], [-6.614, -2.252, 22.602], [-8.194, -9.235, 22.602], [-6.614, -6.908, 22.602], [-5.035, -4.58, 22.602], [-3.456, -2.252, 22.602], [-5.035, -9.235, 22.602], [-3.456, -6.908, 22.602]]}, "notes_on_the_results": {"known_limit": "There is no Hubbard U, and no spin unless the metal is a magnet, so the oxide's metal ions at the cut face may be poorly described. ", "warnings": ["The ceramic's top, from which the height is taken, is at its highest O, and 0.46 Å above the bare face's. Of the atoms in its outer 1 Å, 6 of 7 O have risen by 0.21 to 0.48 Å and 1 of 1 Ru has risen by 0.28 Å. The rest have kept their heights within 0.1 Å.", "The ceramic itself would cleave for less than the work of adhesion, at 3.43 J/m².", "By PET-MAD's energies of known phases, these two would react, by 1.34 eV an atom. This is their contact before any new phase has grown."]}, "run_times": ["search of a film's placings with PET-MAD (86 atoms): 95 s on 16 vCPUs (AMD EPYC).", "r²SCAN+rVV10 relaxation of a slab, 5 runs (32 to 86 atoms): 40 to 496 s each on 16 vCPUs (AMD EPYC, Intel Xeon)."]}